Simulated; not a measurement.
{"formula": "NiZr2Se6", "space_group": "C2/m", "property": "optical response and colour of a metal", "method": {"name": "r²SCAN+rVV10", "program": "dft", "known_error": "In our tests on 21 metals, its reflectance near 633 nm missed the measured one by 4 percentage points in the median, but by 19 to 28 in copper, TiN and AuAl₂, and in an earlier test by 38 in VN."}, "notes": ["The spectrum is that of independent particles, without local fields or spin–orbit coupling. The free electrons' damping isn't calculated, but taken as 0.1 eV. The transitions between bands are smeared by 0.1 eV, and their lifetimes, which would smooth peaks and dips, are left out.", "A reflectance is a flat surface's at normal incidence, and the colour is that of its mirror reflection in daylight. They and ε are means over polarisations. The film is free-standing and has that mean ε, and the sunlight is AM1.5G. The sphere is far smaller than the wavelength, and a value for a range is a mean over photon energy. The dip is the lowest clear local minimum from 390 to 750 nm, and its place is only rough.", "Local fields would change ε most for light polarised perpendicular to its layers.", "The lowest plasmon is taken as the first energy at which ε₁ rises through zero with an ε₂ under 2, or under 5 if that zero is sharp. The strongest peak of energy loss can lie far higher. Over 8 eV ε₁ often grazes zero, so the plasmon can be many eV wide, and another zero could have counted. Its energy hasn't been tested against measurement."], "structure": {"cell": {"a": 13.263, "b": 3.625, "c": 10.289, "beta": 122.1}, "sites": [["Ni", "2a", 0, 0, 0], ["Zr", "4i", 0.3224, 0, 0.7071], ["Se", "4i", -0.0007, 0, 0.2245], ["Se", "4i", 0.2021, 0, 0.1119], ["Se", "4i", 0.3503, 0, 0.457]], "relaxed_in": "r²SCAN+rVV10", "starting_structure": "a calculated one from the Alexandria database"}, "values": {"unscreened_plasma_energy_of_free_electrons_eV": 2.18, "least_unscreened_plasma_energy_over_polarisations_eV": 0.39, "polarisation_of_plasmon_and_onset": "in the direction in which the crystal conducts best", "lowest_plasmon_eV": 19.33, "interband_onset_eV": null, "reflectance_percent": {"450 nm": 31, "550 nm": 32, "633 nm": 31, "650 nm": 32}, "permittivity_at_633_nm": {"ε1": 6.4, "ε2": 7.3}, "dip_in_reflectance": {"wavelength_nm": 480, "reflectance_percent": 30}, "interband_ε2": {"0.5 eV": 16, "0.75 eV": 7.7, "1 eV": 7.4, "1.25 eV": 13, "1.5 eV": 8.0, "2 eV": 7.1, "3 eV": 7.7, "5 eV": 8.5}, "colour_CIELAB": {"L*": 63, "a*": -1, "b*": 1, "C*": 1}, "sunlight_absorbed_by_an_opaque_piece_percent": 64, "daylight_through_a_10_nm_film_percent": 46, "width_of_hyperbolic_range_eV": 0.32, "absorption_of_a_small_sphere_in_water_um2_per_um3": {"400 to 700 nm": 11, "700 to 1350 nm": 6.6}, "mean_interband_ε2_from_800_to_2500_nm": 9.3}, "ground_state": {"method": "r²SCAN+rVV10", "program": "dft", "energy_above_hull_meV_per_atom": 144, "magnetic_order": "none"}, "notes_on_the_results": {"notes": ["The free electrons' plasma energy is 2.18 eV (2.9 nearly perpendicular to the ab plane, 2.4 along b and 0.4 at 7° from a). The plasmon is given for light polarised in the direction in which the crystal conducts best. That polarisation's ε₁ first rises through zero at 0.79 eV, but with an ε₂ of 14 that is too damped to count as a plasmon. The lowest zero that is sharp, or has little loss, is the plasmon at 19.33 eV.", "Up to 8 eV, the mean ε₂ of the transitions between bands has local peaks of 13 at 1.3 eV and 11 at 3.7 eV. For light polarised in the direction in which the crystal conducts best, the ε₂ of the transitions between bands is already over 1 at 0.3 eV, the lowest energy that is looked at, so no onset is given. A clear window, in which it stays under 1 just above the plasmon, is looked for only where the plasmon lies under 5 eV.", "At 633 nm, by axis, ε is 3.0 + 5.7i along b, 5.9 + 8.7i at 13° from c and 10 + 7.7i at 19° from a. Depending on the polarisation, the reflectance runs from 26 to 39%, a contrast of 12 points by the unrounded values.", "Between 0.5 and 5 eV, a small sphere of it in water absorbs with its most prominent peak at 0.83 eV, where its cross-section for each volume is 6.8 μm² per μm³ and ε is −3.0 + 7.0i for the polarisation that absorbs most. By 5 eV that cross-section has risen further, to 44. The sphere's plasmon needs ε₁ near −3.5 and a small ε₂.", "From 0.43 eV to 0.75 eV the crystal is hyperbolic: ε₁ is negative for one polarisation and positive for another, and in both larger in size than ε₂. The loss matters least at 0.60 eV, where ε is −21 + 13i along b and 11 + 4.3i at 13° from a. Its lower end is set by the negative ε₁, and just beyond it ε is −44 + 45i along b. Its upper end is set by the negative ε₁, and just beyond it ε is −7.1 + 7.4i along b."]}, "run_times": {"this_property": ["r²SCAN+rVV10 single point with independent-particle optics (9 atoms, 300 k-points, 144 bands, k·p interpolation between the k-points): 61 s on 16 vCPUs (Intel Xeon)."]}}